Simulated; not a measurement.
{"formula": "CaAu2F12", "space_group": "P-4m2", "property": "surface energy and band edges", "of": {"face": "(1 0 3)", "terminations": ["F (out of 3 F), with 2 F (out of 3 F) at 1.36 Å, Au at 1.78 Å, F at 1.88 Å, F (out of 3 F) at 2.03 Å, Ca at 2.22 Å, 2 F at 2.34 Å, 2 F at 3.19 Å, 2 F (out of 3 F) at 3.38 Å and F at 3.58 Å beneath it as cut", "F (out of 3 F), with 2 F (out of 3 F) at 1.43 Å, Au at 1.78 Å, F at 1.88 Å, F (out of 3 F) at 2.03 Å, 2 F at 2.27 Å, 2 F at 3.12 Å, Ca at 3.23 Å, 2 F (out of 3 F) at 3.46 Å and F at 3.58 Å beneath it as cut"]}, "method": {"name": "r²SCAN+rVV10 on a slab", "program": "dft"}, "notes": ["The cut isn't flat, but goes round some atoms.", "The cut breaks 1.7 Ca–F (2.48 Å) bonds per nm², for the two new faces together.", "The slab's two sides differ, so its energy and stress are their means, and any pair of numbers is in the order of the terminations.", "The slab is bare and stoichiometric. A learned potential (PET-OMat) chose its cut.", "The values leave out spin–orbit coupling.", "The remaining notes are on the crystal's structure and ground state.", "A real form can lie above another if it is made at high pressure or temperature. DFT can also misrank two forms, as r²SCAN puts rutile above anatase, and hcp Co above bcc.", "In our tests on compounds of Rh, Ir, Pd, Pt or Au with oxygen or a halogen, the gap in r²SCAN+rVV10 was typically 30 to 50% narrower than HSE06's, which may itself be too wide."], "caution": "Some of these results are doubtful; see the notes after them.", "structure": {"cell": {"a": 6.015, "c": 6.465}, "sites": [["Ca", "1a", 0, 0, 0], ["Au", "2g", 0, 0.5, 0.2391], ["F", "2g", 0, 0.5, 0.5316], ["F", "2g", 0, 0.5, 0.9435], ["F", "8l", 0.2066, 0.2579, 0.2282]], "relaxed_in": "r²SCAN+rVV10", "starting_structure": "a calculated one from the Materials Project", "slab": {"atoms": 135, "thickness_A": 18.3, "surface_cell": {"a": 6.01, "b": 19.17, "gamma": 90.0}}}, "values": {"mean_surface_energy_J_per_m2": null, "ionisation_energy_eV": null, "electron_affinity_eV": null}, "ground_state": {"method": "r²SCAN+rVV10", "program": "dft", "energy_above_hull_meV_per_atom": 34, "magnetic_order": "none"}, "notes_on_the_results": {"notes": ["As cut, the slab has an electric field inside, from a polar cut or from charge that passes between its sides, and it wasn't relaxed. Another termination of this face needn't have one. Such a field tilts a slab's levels, and makes its energy depend on its thickness. So its figures are unreliable, and none is given as a value.", "The remaining notes are on the crystal's structure and ground state.", "The crystal lies 34 meV per atom above another structure of this formula, one built by analogy in space group C2."], "on_the_method": {"known_error": "None applies, since it gives no value."}}, "run_times": {"this_property": ["The learned potential PET-OMat, first guess at the structure, which DFT may not use (15 atoms): 10 s on 4 vCPUs (AMD EPYC).", "The learned potential PET-OMat, screening and relaxations of candidate slabs, 7 runs (at most 128 atoms): from 3.2 min (1 face) to 14 min (12 faces) on 16 vCPUs (AMD EPYC), summing to 42 min.", "r²SCAN+rVV10 single point, 16 runs: from 25 s (15 atoms, 891 k-points) to 9.2 min (135 atoms, 27 k-points, cell with vacuum) on 16 vCPUs (AMD EPYC), summing to 41 min.", "r²SCAN+rVV10 single point, 6 runs: from 10 s (15 atoms, 4×4×4 k-mesh) to 18 s (30 atoms, 36 k-points) on 4 vCPUs (AMD EPYC), summing to 90 s.", "r²SCAN+rVV10 relaxation in a fixed cell (90 atoms, 4 k-points, cell with vacuum, 15 steps): 2.2 min on 16 vCPUs (AMD EPYC).", "r²SCAN+rVV10 single point with band energies, 2 runs (15 atoms, bands at 1 k-point): 8 s (32 k-points) and 9 s (54 k-points) on 4 vCPUs (AMD EPYC).", "HSE06 single point with band energies, 2 runs (15 atoms, 54 k-points, bands at 1 k-point): 17 s each on 16 vCPUs (AMD EPYC).", "Together these used 23 vCPU-hours.", "These runs were for 6 cuts of its faces together."]}}